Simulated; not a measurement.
{"formula": "LiPtCl4", "space_group": "C2/c", "property": "magnetic ground state among collinear orders", "method": {"name": "r²SCAN+rVV10", "program": "dft", "known_error": "On insulators without a U in our tests, it told rightly whether a magnet has a net moment or is an antiferromagnet in 124 of 135, missed measured ordered moments by 0.4 μB on average, and gave an order to 9 of 22 that really have none. Its competing phases and elements may have used any of our builds. Put on one zero, their energies agreed within 0.13 meV per atom in nine of ten, but about one magnetic run in fifty ended in another state."}, "notes": ["The moments are spins alone, and a site's is that within a sphere whose radius is about 0.4 of its atom's shortest bond.", "A label such as Cl2 counts that element's sites, in the structure's order.", "The values with spin–orbit coupling rest on a further run, with no atom moved and the spins started along c. All the others leave it out.", "Without a U, the gap in r²SCAN+rVV10 of a compound with moments on an open d shell can be several times too narrow.", "The magnetic orders were compared without spin–orbit coupling, which is strong on Pt, and can change which is lowest."], "caution": "Some of these results are doubtful; see the notes after them.", "structure": {"cell": {"a": 15.126, "b": 3.671, "c": 12.297, "beta": 131.73}, "sites": [["Li", "4e", 0, 0.4866, 0.25], ["Pt", "4a", 0, 0, 0], ["Cl", "8f", 0.1171, 0.0121, 0.9398], ["Cl", "8f", 0.1217, 0.4394, 0.179]], "relaxed_in": "r²SCAN+rVV10", "starting_structure": "a calculated one from the Alexandria database"}, "values": {"magnetic_order": "antiferromagnetic", "kind_of_order_is_decided_in_this_method": true, "net_moment_μB_per_formula_unit": 0.0, "site_moments_μB": {"Pt": [0.51, -0.51], "Cl2": [0.14, -0.14]}, "with_spin_orbit": {"sizes_of_spin_moments_μB": {"Pt": 0.5, "Cl": {"from": 0.0, "to": 0.15}}}, "without_it_on_the_same_k_points": {"sizes_of_spin_moments_μB": {"Pt": 0.51, "Cl": {"from": 0.0, "to": 0.15}}}, "list_of_orders": [{"order": "the ground state's order (spins opposed in half of the Pt–Pt pairs at 3.67 Å, 1/4 at 6.04 Å and none at 6.15 Å)", "energy_meV_per_magnetic_atom": -6.0}, {"order": "parallel spins", "energy_meV_per_magnetic_atom": 0}, {"order": "spins opposed in none of the Pt–Pt pairs at 3.67 Å, none at 6.04 Å and all at 6.15 Å", "energy_meV_per_magnetic_atom": 0.1}, {"order": "spins opposed in none of the Pt–Pt pairs at 3.67 Å, half at 6.04 Å and half at 6.15 Å", "energy_meV_per_magnetic_atom": 0.3}, {"order": "spins opposed in all of the Pt–Pt pairs at 3.67 Å, half at 6.04 Å and all at 6.15 Å", "energy_meV_per_magnetic_atom": 10.6}]}, "ground_state": {"method": "r²SCAN+rVV10", "program": "dft", "energy_above_hull_meV_per_atom": 68}, "notes_on_the_results": {"notes": ["By their coarse meshes of k-points, the list's energies can be several meV off.", "Spins are opposed in half of the Pt–Pt pairs at 3.67 Å. The spins form (110) layers 3.5 Å apart, two up and two down.", "This is the lowest state found from 15 collinear starts. The list's distances and energies, per Pt, are from rougher runs with fewer k-points, on the structure relaxed from parallel spins. With the two compared states relaxed and with the full k-points, this state lies 6.1 meV per Pt below parallel spins. The list leaves out further states, from +0.4 up."]}}